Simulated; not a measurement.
{"formula": "Sc8Hf2Zr", "space_group": "C2/m", "property": "orbital make-up of the electronic states", "method": {"name": "r²SCAN, with Löwdin's projections of the states", "program": "our DFT code", "known_error": "In our tests on 61 crystals, our DFT code and VASP agreed within 0.05 eV on a centre and 1 point on a share nine times in ten, but another choice of orbitals often changes a share by 10 to 60% of itself, and typically moves a centre by 0.1 eV, or by 0.3 for an early metal's d and 0.7 for a metal's p."}, "notes": ["Our DFT code projects the states on free atoms' orbitals, made orthogonal by Löwdin's method, and our own script averages over energy, so counts and shares are approximate.", "A shell's centre is the mean energy of the middle 80% of its filled states, over all its element's atoms, and its marks are the means around their 10% and 90% points. Its count includes its share of the bonds, so a formally empty shell has one too.", "Energies are from the Fermi level, and states are counted down to −17 eV. A shell may have gaps between its marks, so its centre is a mean and needn't be a level. Weight in a distant band can pull a mark far out, and the centre too.", "Densities of states are of both spins, and are converged to about 5%, except beside narrow peaks and in dips. Those at the Fermi level are averaged over about 0.1 eV, so beside a steep edge they take in its tail.", "The rest of the states lies in shells that aren't named, such as most elements' outer s, or in no orbital, as between the atoms. Most metals' empty p shells aren't projected on, so their neighbours' counts and shares take in part of that weight.", "The d shell of Sc is wide enough to take in part of the neighbours' states, so its weight in the filled states and at the Fermi level can be too high.", "These states are calculated without spin–orbit coupling, which would split Hf 5d."], "caution": "The crystal's structure or ground state is in some doubt; see the notes after the results.", "structure": {"cell": {"a": 16.607, "b": 4.616, "c": 7.168, "beta": 104.68}, "sites": [["Sc", "4i", 0.0863, 0, 0.4536], ["Sc", "4i", 0.1766, 0, 0.9041], ["Sc", "4i", 0.2759, 0, 0.3603], ["Sc", "4i", 0.3683, 0, 0.8278], ["Hf", "4i", 0.4573, 0, 0.275], ["Zr", "2a", 0, 0, 0]], "relaxed_in": "r²SCAN", "starting_structure": "a calculated one from the Alexandria database"}, "values": {"filled_shells": {"Sc 3d": {"electrons_per_atom": 1.8, "centre_eV": -0.96, "lower_mark_eV": -2.2, "upper_mark_eV": -0.2}, "Hf 5d": {"electrons_per_atom": 3.2, "centre_eV": -1.12, "lower_mark_eV": -2.3, "upper_mark_eV": -0.3}, "Zr 4d": {"electrons_per_atom": 3.3, "centre_eV": -1.17, "lower_mark_eV": -2.4, "upper_mark_eV": -0.3}}, "states_at_the_fermi_level_per_eV_per_atom": 1.13, "mean_states_per_eV_per_atom_in_ranges_from_the_fermi_level": {"−1.5 to 0 eV": 1.22, "−0.3 to 0 eV": 1.32, "0 to 0.3 eV": 1.23, "0 to 1.5 eV": 1.48}, "shares_at_the_fermi_level_percent": {"Sc 3d": 59, "Hf 5d": 15, "Zr 4d": 7, "the rest": 19}, "states_at_the_fermi_level_per_eV_per_atom_of_its_element": {"Sc 3d": 0.93, "Hf 5d": 0.92, "Zr 4d": 0.9}}, "ground_state": {"method": "r²SCAN", "program": "our DFT code", "energy_above_hull_meV_per_atom": 88, "magnetic_order": "antiferromagnetic"}, "notes_on_the_results": {"notes": ["Within 1.5 eV of the Fermi level the density of states, per eV and atom and averaged over about 0.1 eV, is highest (1.72) at +0.80 eV. Within 1.5 eV of the Fermi level it is lowest (0.81) at the lower end of that range.", "The remaining notes are on the crystal's structure and ground state.", "DFT often gives a metal weak moments that the real one lacks, so this one's may not be real."]}, "run_times": {"this_property": ["Our DFT code, r²SCAN single point with density of states, 2 runs (11 atoms, 320 k-points, 2,250-point k-mesh for the density of states, spin-polarised): 14 to 15 min each on 16 vCPUs (AMD EPYC)."]}}